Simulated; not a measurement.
{"step": "Al(CH3CH(CH2)CH3)Cl* → Al(CH3CH(CH2)CH3)* + Cl*", "abbreviations": {"CH3CH(CH2)CH3": "isobutyl, C4H9"}, "face": "NiAl(100)", "about": "Part of a network of reactions for the thermal atomic layer deposition of NiAl on itself. The slab was cut from the crystal at rev-vdW-DF2's lattice (a = 2.881 Å), and is 8.6 Å thick, with its lowest 57% of atoms held and Al outermost. In rev-vdW-DF2 its surface energy is 26% above that of the lowest face that was tried, (110), at chemical potentials midway between those of the film's equilibria with its two neighbouring solids. In rev-vdW-DF2's tests of this slab with Cl, CO and an adatom, a finer k-mesh than the energies' moved an energy of adsorption by up to 0.02 eV (1.4%), a wider cell (where the site was the same) by 0.007 eV (0.4%), and more held layers by 0.03 eV (1.9%), where the percentages are of those energies' mean size.", "method": "Plane-wave PAW DFT in our DFT code. rev-vdW-DF2 made the structures and vibrations, from starts that learned potentials proposed, and r²SCAN+rVV10, optB88-vdW and RPBE are single points on those structures. optB88-vdW is close kin to rev-vdW-DF2, so their agreement shows little, and RPBE has no dispersion, so it binds large fragments too weakly. A star marks what is adsorbed. Each fragment is alone in its cell on a clean face, where a film that grows is crowded and rough. Energies are electronic, with no zero-point energy unless they say so. The slab is Al48Ni36, with its lowest 48 atoms held, in a cell of 1.00 nm² by 30 Å, with a dipole correction. Its k-mesh is 2×2 shifted for structures and 3×3 shifted for energies, which are extrapolated from a Gaussian smearing of 0.2 eV. Each energy had a search for lower electronic states. rev-vdW-DF2's also tested for a magnet, and the other methods have spin only where it found one. Wavenumbers are with the slab held still, so by the reduced mass the stretch of a bond to one of its atoms is too low, by up to about half where that atom is much the lighter. Reactants and products are each at their lowest found, and apart, from runs that aren't among those timed here. Atoms count as bonded within 1.22 times the sum of their covalent radii plus 0.1 Å, and hollows of different stacking aren't told apart.", "search": "The learned potential PET-MAD began 18 scans and 40 guesses with the bonds half made, and refined the lowest, which it also tried at 24 other places. Another learned potential climbed from 32 copies of the lowest tops. DFT tried 4 of the lowest paths, and a lower one may exist. Moves between sites and conformers are taken to be faster than the step. One calculator jumped between all these structures, which is the likely cause of any warning on its trajectory's energy.", "known_errors": ["Against 15 barriers of small molecules on Ru, Rh, Ir and NiAl, derived from measurements (three are those of functionals that match molecular beams, one of them RPBE), the mean absolute error was 0.41 eV (46% of the mean size) in rev-vdW-DF2, 0.50 (55%) in r²SCAN+rVV10, 0.35 (39%) in optB88-vdW and 0.16 (18%) in RPBE. On average rev-vdW-DF2 put the 7 from the gas 0.56 eV (77%) too low, the 5 splittings on the surface 0.29 eV (31%) too low and the 3 recombinations 0.28 eV (22%) too high. In rev-vdW-DF2, 29 differences between them of over 0.2 eV (0.87 on average) were 58% off, and 86% had the right sign. So rev-vdW-DF2 missed our pass mark (0.2 eV and 25%, with differences under 50% off and 85% right in sign). RPBE met it. Trends between faces are barely tested. No measured case had a halogen, a precursor or a large ligand, or was on Mo or a silicide.", "In all 26 whole reactions that were checked against tabulated enthalpies (of metal halides, carbonyls and RuO₄), all four methods put the way from the gaseous precursor to the film too far uphill, by a mean 1.6 to 1.9 eV a molecule (47% to 57% of the mean size). Their spread doesn't show this error, and how it's shared among the steps is unknown.", "A random 162 steps were searched again on PET-MAD alone, about three times as hard and from another seed. In rev-vdW-DF2 its top was over 0.1 eV lower (about 14% of a typical barrier) in 24, and that much higher in 11. Only 10 of the lower ones were converged saddles that lead to the products, and those were at most 0.5 eV lower.", "As a test of the program alone, VASP made r²SCAN+rVV10 single points on the same structures for 1099 steps of smaller fragments without spin. Its barriers differed from our DFT code's by a mean 0.004 eV (0.6% of their mean size), and by at most 0.03."], "outcome": "The top is a saddle that was converged on DFT's forces, with a negative curvature along its mode. DFT relaxations from its two sides gave the structures before and after it. Those could stop at 0.05 eV/Å, so either may be a shelf and no true minimum.", "top_above_the_reactants_eV": {"rev-vdW-DF2": 0.11, "r²SCAN+rVV10": 0.16, "optB88-vdW": 0.08, "RPBE": 0.07, "range": "0.09 eV, 86% of their mean size (0.08 eV without RPBE)"}, "reaction_energy_eV": {"rev-vdW-DF2": -0.55, "r²SCAN+rVV10": -0.6, "optB88-vdW": -0.54, "RPBE": -0.66, "range": "0.12 eV, 20% of their mean size (0.06 eV without RPBE)", "signs": "agree"}, "rates": {"about": "By transition-state theory, at kT/h over the highest in free energy of the top and the two sides, with no tunnelling, diffusion or count of equivalent paths. Where two fragments meet, a constant is per site, and is to be multiplied by both coverages. The adsorbate's atoms vibrate harmonically on a rigid slab, with imaginary modes and those under 50 cm⁻¹ raised to that, which understates the entropy of what is loosely bound.", "°C": [200, 300, 400], "forward": {"rev-vdW-DF2_zero_point_change_to_the_top_eV": -0.01, "rev-vdW-DF2_prefactor_over_the_top_at_300_°C_per_s": "4.0e+12", "log10_rate_constant_per_s": {"rev-vdW-DF2": [11.5, 11.7, 11.9], "r²SCAN+rVV10": [10.9, 11.2, 11.4], "optB88-vdW": [11.8, 11.9, 12.0], "RPBE": [11.9, 12.0, 12.1], "range": [1.0, 0.8, 0.7], "range_without_RPBE": [0.9, 0.7, 0.6]}}, "backward": {"rev-vdW-DF2_zero_point_change_to_the_top_eV": -0.01, "rev-vdW-DF2_prefactor_over_the_top_at_300_°C_per_s": "5.8e+12", "log10_rate_constant_per_s": {"rev-vdW-DF2": [5.8, 7.1, 7.9], "r²SCAN+rVV10": [4.6, 6.1, 7.1], "optB88-vdW": [6.2, 7.3, 8.1], "RPBE": [5.0, 6.3, 7.3], "range": [1.6, 1.2, 1.0], "range_without_RPBE": [1.6, 1.2, 1.0]}}}, "in_rev-vdW-DF2": {"apart": {"Al(CH3CH(CH2)CH3)Cl*": "Al to 2 Al; Cl to 1 Al", "Al(CH3CH(CH2)CH3)*": "Al to 4 Al", "Cl*": "Cl to 2 Al"}, "along_the_path": {"before": {"eV_against_the_top_on_the_structures_mesh": -0.09, "parting_Al1–Cl15_Å": 2.44, "bonded": "Al to 2 Al; Cl to 1 Al"}, "top": {"eV_against_the_top_on_the_structures_mesh": 0.0, "parting_Al1–Cl15_Å": 2.96, "bonded": "Al to 2 Al; Cl to 1 Al"}, "after": {"eV_against_the_top_on_the_structures_mesh": -0.55, "parting_Al1–Cl15_Å": 4.53, "bonded": "Al to 4 Al; Cl to 1 Al"}}, "at_the_top": {"bonds_to_the_slab_Å": {"Al1–Al(s)": [2.55, 2.61], "Cl15–Al(s)": [2.25]}, "own_bonds_Å": {"Al1–C2": 1.99, "C2–C5": 1.54, "C5–C7": 1.53, "C5–C11": 1.53}, "bader_charge_e": "not given, as its basins were doubtful", "work_function_eV": {"clean": 4.22, "with_it": 4.27}, "largest_move_of_a_slab_atom_Å": 0.17, "wavenumbers_cm-1": "83i 25 35 54 63 81 100 121 191 213 242 257 273 342 364 481 591 639 785 897 940 943 993 1000 1148 1160 1178 1285 1312 1345 1362 1387 1424 1434 1441 1451 2872 2891 2907 2911 2952 2969 2978 3001 3005", "structure_Å": "Al1 0.00 0.00 2.17; C2 -0.29 0.22 4.12; H3 0.35 -0.53 4.61; H4 -1.33 -0.08 4.33; C5 -0.01 1.62 4.70; H6 -0.15 1.56 5.80; C7 -1.01 2.66 4.17; H8 -0.84 3.64 4.63; H9 -0.88 2.78 3.08; H10 -2.05 2.36 4.35; C11 1.43 2.06 4.44; H12 2.15 1.33 4.82; H13 1.61 2.18 3.36; H14 1.64 3.04 4.91; Cl15 2.84 -0.81 2.30; Al(s) -0.72 -1.42 0.09; Al(s) 0.82 1.05 0.00; Al(s) 3.22 -0.62 0.10"}}, "run_times": ["a search for a fragment's poses with the learned potential PET-MAD (99 atoms): 666 s on 16 vCPUs (AMD EPYC).", "a search for a step's saddles with the learned potential PET-MAD (99 atoms): 1,273 s on 16 vCPUs (Intel Xeon).", "rev-vdW-DF2 search for a saddle and its ends in our DFT code, with the learned potential PET-MAD choosing the steps, 2 runs (99 atoms): 604 to 1,079 s each on 16 vCPUs (AMD EPYC, Intel Xeon).", "rev-vdW-DF2 relaxation of a slab in our DFT code (84 atoms): 53 s on 16 vCPUs (Intel Xeon).", "rev-vdW-DF2 single point on a slab in our DFT code, with a search for lower electronic states, 3 runs (84 to 99 atoms): 39 to 344 s each on 16 vCPUs (AMD EPYC, Intel Xeon).", "r²SCAN+rVV10 single point on a slab in our DFT code, with a search for lower electronic states, 2 runs (84 to 99 atoms): 138 to 488 s each on 16 vCPUs (AMD EPYC, Intel Xeon).", "optB88-vdW single point on a slab in our DFT code, with a search for lower electronic states, 2 runs (84 to 99 atoms): 52 to 180 s each on 16 vCPUs (AMD EPYC, Intel Xeon).", "RPBE single point on a slab in our DFT code, with a search for lower electronic states, 2 runs (84 to 99 atoms): 40 to 53 s each on 16 vCPUs (AMD EPYC).", "searches for saddles and their ends with a learned potential, and not DFT (99 atoms): 11 s on one shared H100.", "rev-vdW-DF2 force constants of an adsorbate by finite differences in our DFT code, 3 runs (99 atoms): 588 to 1,190 s each on 16 vCPUs (Intel Xeon)."]}